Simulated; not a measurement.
{"material": "amorphous Sn₅₁Ga₂₇Si₁₂Zn₁₀ oxide", "nominal_atomic_percent": {"Ga": 9.76, "O": 63.83, "Si": 4.34, "Sn": 18.44, "Zn": 3.62}, "how_its_cells_were_made": "The learned potential PET-MAD-S 1.6 cooled 6 melts of about 101 atoms (starting temperature 3300 to 3700 K) at 72 to 81 K/ps, with its pressure corrected to DFT's, to 45% of their starting temperature, and then to 300 K in a few ps. VASP, in r²SCAN+rVV10 without spin, then relaxed each glass's atoms and volume at 0 K. Springs kept the hot anions from pairing. So fast a quench leaves more disorder than a real glass has, and the composition may really crystallise or unmix.", "cell": "Number 5 of 6. One cell's values scatter about the glass's.", "atoms_in_the_cell": {"Ga": 10, "O": 64, "Si": 5, "Sn": 18, "Zn": 3}, "structure": {"method": "A learned potential's quench, last relaxed in r²SCAN+rVV10 by our DFT code.", "cubic_cell_side_angstrom": 10.779, "positions_angstrom": {"Ga": [[1.62, 5.59, 3.05], [6.3, 9.94, 5.31], [5.95, 4.04, 1.99], [9.57, 9.63, 6.32], [0.81, 0.07, 2.53], [2.95, 8.08, 6.47], [3.5, 3.46, 3.22], [6.04, 4.25, 5.37], [4.68, 1.75, 5.54], [9.42, 1.41, 9.32]], "O": [[4.68, 0.22, 1.37], [0.52, 1.11, 9.37], [4.9, 0.12, 4.52], [1.82, 1.48, 1.25], [9.95, 9.05, 4.39], [5.76, 9.9, 9.72], [10.23, 2.81, 1.14], [8.62, 8.18, 6.83], [6.17, 6.63, 7.59], [8.64, 6.29, 4.57], [5.21, 4.73, 9.31], [3.72, 7.93, 8.21], [0.85, 3.64, 5.25], [1.6, 6.89, 6.54], [8.51, 0.85, 10.75], [4.14, 3.29, 1.38], [10.1, 5.43, 6.98], [7.23, 2.9, 1.38], [7.21, 2.79, 8.17], [7.11, 9.8, 1.23], [6.98, 8.6, 4.3], [2.82, 6.22, 10.19], [3.58, 8.5, 10.78], [8.04, 10.73, 5.4], [3.13, 2.35, 4.69], [9.94, 3.24, 9.02], [3.03, 0.05, 9.32], [3.28, 2.81, 9.36], [0.43, 6.68, 1.87], [7.63, 0.84, 2.84], [10.67, 1.51, 3.54], [5.45, 1.82, 10.17], [3.17, 5.13, 4.17], [4.95, 1.14, 7.34], [9.07, 8.4, 9.73], [5.5, 7.07, 10.07], [9.94, 10.4, 1.9], [6.48, 2.32, 5.44], [7.78, 5.47, 9.37], [8.79, 0.43, 7.9], [5.72, 6.12, 4.97], [1.95, 0.12, 4.07], [4.83, 8.53, 2.55], [0.27, 6.69, 8.93], [5.34, 3.63, 3.7], [2.87, 9.9, 6.83], [0.34, 5.95, 4.3], [1.87, 1.88, 7.16], [8.68, 8.07, 2.1], [5.64, 9.15, 6.75], [8.7, 3.81, 3.64], [0.84, 8.77, 10.39], [1.46, 3.79, 10.67], [1.66, 3.78, 2.49], [2.05, 9.41, 2.12], [0.17, 9.14, 7.93], [3.51, 8.07, 4.7], [7.58, 4.88, 6.29], [1.72, 4.69, 7.8], [9.33, 2.97, 6.39], [4.56, 3.71, 6.56], [2.94, 6.58, 2.16], [0.14, 0.21, 6.24], [5.65, 5.81, 1.94]], "Si": [[10.56, 8.22, 9.25], [6.28, 5.99, 9.03], [1.03, 2.96, 1.21], [0.75, 6.0, 7.56], [3.89, 7.3, 9.68]], "Sn": [[1.09, 1.66, 5.19], [8.37, 9.74, 3.19], [7.93, 1.6, 6.58], [5.17, 2.9, 8.42], [1.85, 7.76, 0.93], [4.58, 10.05, 8.15], [6.71, 1.01, 0.77], [7.29, 7.06, 5.93], [3.52, 9.77, 3.54], [9.0, 2.25, 2.55], [8.6, 4.32, 7.98], [1.39, 10.76, 7.92], [9.9, 7.26, 3.38], [1.23, 3.01, 8.79], [4.58, 6.64, 3.41], [5.39, 9.04, 0.68], [3.56, 1.34, 0.07], [9.76, 4.57, 5.1]], "Zn": [[9.02, 9.5, 0.42], [3.48, 4.49, 10.67], [2.66, 4.26, 5.96]]}}, "density": {"method": "The volume that VASP's r²SCAN+rVV10 gave after the learned potential's quench.", "known_error": "It was 4% from the measured density (root mean square) in 45 oxide glasses and dense films.", "g_per_cm3": 5.56}, "thermal_conductivity": {"method": "Calculated by the harmonic theory of Allen and Feldman, in r²SCAN+rVV10 without spin, by our plane-wave PAW DFT code. That relaxed the cell's atoms again at its volume, to 0.003 eV/Å, and found its force constants by perturbation theory, at 500 eV and Γ. They were interpolated to 4×4×4 wavevectors, with the long-ranged forces of the Born charges. A mode's diffusivity sums its couplings to the others by the heat flux, and we gave that sum's delta function a Gaussian's standard deviation of 1.2 meV, which is four spacings of the lower half of the modes. The modes have Bose–Einstein statistics, and the structure is frozen at every temperature. Anharmonicity, the long free paths of sound waves, any electrons' heat and a film's interfaces are left out.", "known_error": "It usually reads low, and it failed its check on films. For about 55 bulk oxide glasses at room temperature, it gave a median 0.8 of the measured value, and 0.65 to 1.1 for eight in ten. About a quarter of those were measured as diffusivities, which we multiplied by our own heat capacities. For 19 oxide and nitride films the median was 0.8 too, but that range was 0.5 to 1.6, and it predicted the changes between one laboratory's films no better than assuming none. In–Zn and In–Ga–Zn oxides read 0.45 to 0.75, and no oxide of Hf or Zr could be checked. Other temperatures are nearly unchecked, and the cold values can be much lower still, as Si₃N₄'s was at 100 K.", "at_300_k_w_per_m_k": 0.712, "along_x_y_and_z_at_300_k_w_per_m_k": [0.726, 0.738, 0.674], "by_temperature_w_per_m_k": {"100 K": 0.383, "150 K": 0.513, "200 K": 0.603, "250 K": 0.667, "300 K": 0.712, "400 K": 0.769, "500 K": 0.8, "600 K": 0.819}}, "dielectric_response": {"method": "Perturbation theory in r²SCAN+rVV10 by our DFT code, on a shifted 2×2×2 mesh, with the ions' part from the harmonic modes at Γ. One soft mode can dominate that part in a cell.", "known_error": "These weren't themselves checked against measurements. In 356 oxide cells both constants were a median 2% above those of a method in VASP, whose static constant erred by about 25% against measured oxides. That one was 1.6 to 1.8 times too high for five of nine films with much La or Zr, and only 0.4 to 0.6 of the four highest measured constants, those of Nb₂O₅, SrTa₂O₆, LaLuO₃ and a bismuth borate.", "electronic_dielectric_constant": 3.74, "static_dielectric_constant": 13.6, "mean_born_charges_e": {"Ga": 2.97, "O": -1.96, "Si": 3.36, "Sn": 4.01, "Zn": 2.27}}, "run_times": ["r²SCAN+rVV10 relaxation, perturbation theory with a field and Allen–Feldman sums in our DFT code (100 atoms): 664 s on 16 vCPUs (AMD EPYC)."]}